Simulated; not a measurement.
{"formula": "CaNi3PdB", "space_group": "P6/mmm", "property": "relaxed structure and formation energy", "method": {"name": "r²SCAN", "program": "dft", "known_error": "On alloys and other crystals with few anions or none in our tests, it missed measured formation enthalpies by 0.05 eV per atom and volumes by 1.5% on average. Its competing phases and elements may have used any of our builds. Put on one zero, their energies agreed within 0.13 meV per atom in nine of ten, but about one magnetic run in fifty ended in another state."}, "notes": ["A learned potential took the relaxation's first steps, and DFT finished it. No distortion of lower symmetry was looked for, except any that an order of spins or orbitals brings, so the crystal may be unstable against one.", "The hull is built from a list of measured and predicted phases of these elements, in the same method. Most of those were relaxed by a learned potential and then loosely by DFT, which in a few left the potential's cell as it was.", "In our tests the cohesive energies of 22 transition metals missed by 0.4 eV per atom on average, and a compound carries its elements' errors in proportion.", "The states at the Fermi level are averaged over about 0.1 eV.", "A label such as Ca1 counts that element's sites, in the structure's order.", "Our list of phases has no other structure of this formula, so none was compared."], "values": {"formation_energy_eV_per_atom": -0.4, "energy_above_hull_meV_per_atom": 9, "cohesive_energy_eV_per_atom": 4.79, "band_gap_eV": 0.0, "states_at_fermi_level_per_eV_per_atom": 0.4, "unenhanced_sommerfeld_coefficient_mJ_per_K2_per_mol_of_atoms": 0.93, "density_g_per_cm3": 7.06, "volume_Å3_per_atom": 13.06, "magnetic_order": "none", "dimensions_of_bonding": 3, "is_polar": false, "nearest_neighbours_Å": {"Ni–B": 1.99, "Ni–Pd": 2.61, "Ca–Ni": 2.87, "Ca–Pd": 2.93}, "neighbours": {"Ca1": "6 Pd at 2.93 Å, 12 Ni at 3.33 Å and 2 Ca at 3.52 Å", "Ca2": "12 Ni at 2.87 Å, 6 B at 2.93 Å and 2 Ca at 3.52 Å", "Ni": "2 B at 1.99 Å (94° apart), 5 Ni (4 at 2.54 and 1 at 2.71 Å), 2 Pd at 2.61 Å and 4 Ca (2 at 2.87 and 2 at 3.33 Å)", "Pd": "6 Ni at 2.61 Å, 3 Ca at 2.93 Å and 3 Pd at 2.93 Å", "B": "6 Ni at 1.99 Å and 3 Ca at 2.93 Å"}, "lowest_mixture_of_other_formulas": [{"formula": "CaNi12B6", "space_group": "R-3m", "share_of_atoms": 0.365, "formation_energy_eV_per_atom": -0.36, "structure_is_from": "the Materials Project"}, {"formula": "Ca3Ni6PdB2", "space_group": "R-3m", "share_of_atoms": 0.308, "formation_energy_eV_per_atom": -0.409, "structure_is_from": "OQMD"}, {"formula": "CaPd2", "space_group": "Fd-3m", "share_of_atoms": 0.211, "formation_energy_eV_per_atom": -0.716, "structure_is_from": "the Materials Project"}, {"formula": "Ni", "share_of_atoms": 0.115}], "energy_above_that_mixture_meV_per_atom": 9}, "structure": {"cell": {"a": 5.07, "c": 7.04}, "sites": [["Ca", "1a", 0, 0, 0], ["Ca", "1b", 0, 0, 0.5], ["Ni", "6i", 0.5, 0, 0.3076], ["Pd", "2c", "1/3", "2/3", 0], ["B", "2d", "1/3", "2/3", 0.5]], "relaxed_in": "r²SCAN", "before_relaxation": {"source": "a calculated one from the Open Quantum Materials Database", "space_group": "P6/mmm", "cell": {"a": 5.121, "c": 7.103}, "sites": [["Ca", "1a", 0, 0, 0], ["Ca", "1b", 0, 0, 0.5], ["Ni", "6i", 0.5, 0, 0.308], ["Pd", "2c", "1/3", "2/3", 0], ["B", "2d", "1/3", "2/3", 0.5]]}}, "notes_on_the_results": {"notes": ["The formation energy is relative to fcc Ca, ferromagnetic fcc Ni, fcc Pd (ferromagnetic in r²SCAN, unlike the real metal; the moments lower that metal by about 10 meV per Pd atom) and α-rhombohedral B.", "No lower state came from starting with parallel spins."]}, "run_times": {"relaxation_and_ground_state": ["The learned potential PET-OMat, first guess at the structure, which DFT may not use (12 atoms): 13 s on 4 vCPUs (AMD EPYC).", "r²SCAN single point, 5 runs (12 atoms): from 8 s (245 k-points, light settings) to 18 s (700 k-points) on 4 vCPUs (AMD EPYC), summing to 69 s.", "r²SCAN relaxation (12 atoms, 384 k-points, 5 steps): 9 s on 16 vCPUs (AMD EPYC).", "r²SCAN single point with band energies (12 atoms, 384 k-points, bands at 146 k-points): 9 s on 16 vCPUs (AMD EPYC).", "Together these used 10 vCPU-minutes."]}}